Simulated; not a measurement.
{"material": "amorphous Si₅₀La₃₉Zr₁₁ oxide", "nominal_atomic_percent": {"La": 13.9, "O": 64.35, "Si": 17.83, "Zr": 3.92}, "how_its_cells_were_made": "The learned potential PET-MAD-S 1.6 cooled 6 melts of about 101 atoms (starting temperature 3600 to 4200 K) at 80 to 93 K/ps, with its pressure corrected to DFT's, to 45% of their starting temperature, and then to 300 K in a few ps. VASP, in r²SCAN+rVV10 without spin, then relaxed each glass's atoms and volume at 0 K. Springs kept the hot anions from pairing. So fast a quench leaves more disorder than a real glass has, and the composition may really crystallise or unmix.", "cells": 6, "density": {"method": "The volume that VASP's r²SCAN+rVV10 gave after the learned potential's quench.", "known_error": "It was 4% from the measured density (root mean square) in 45 oxide glasses and dense films.", "g_per_cm3": 4.45}, "thermal_conductivity": {"method": "Calculated by the harmonic theory of Allen and Feldman, in r²SCAN+rVV10 without spin, by our plane-wave PAW DFT code. That relaxed each cell's atoms again at its volume, to 0.003 eV/Å, and found its force constants by perturbation theory, at 500 eV and Γ. They were interpolated to 4×4×4 wavevectors, with the long-ranged forces of the Born charges. A mode's diffusivity sums its couplings to the others by the heat flux, and we gave that sum's delta function a Gaussian's standard deviation of 1.1 to 1.2 meV, which is four spacings of the lower half of the modes. The modes have Bose–Einstein statistics, and the structure is frozen at every temperature. Anharmonicity, the long free paths of sound waves, any electrons' heat and a film's interfaces are left out.", "known_error": "It usually reads low, and it failed its check on films. For about 55 bulk oxide glasses at room temperature, it gave a median 0.8 of the measured value, and 0.65 to 1.1 for eight in ten. About a quarter of those were measured as diffusivities, which we multiplied by our own heat capacities. For 19 oxide and nitride films the median was 0.8 too, but that range was 0.5 to 1.6, and it predicted the changes between one laboratory's films no better than assuming none. In–Zn and In–Ga–Zn oxides read 0.45 to 0.75, and no oxide of Hf or Zr could be checked. Other temperatures are nearly unchecked, and the cold values can be much lower still, as Si₃N₄'s was at 100 K.", "numerical_tests": "In tests on three to fourteen oxide cells each, other k-points, a higher cutoff or HSE06 moved the value at 300 K by under 2%. Twice the atoms moved Al₂O₃'s by 2%, and SiO₂'s by −1 ± 8%. VASP's force constants, with our own sum, agreed within 3% in two cells.", "cautions": ["Some of these results are doubtful; see the notes after them."], "at_300_k_w_per_m_k": 0.632, "its_standard_error_over_the_cells": 0.008, "by_cell_at_300_k_w_per_m_k": {"1": 0.625, "2": 0.634, "3": 0.664, "4": 0.601, "5": 0.637, "6": 0.632}, "thermal_diffusivity_at_300_k_mm2_per_s": 0.312, "by_temperature_w_per_m_k": {"100 K": 0.361, "150 K": 0.47, "200 K": 0.543, "250 K": 0.594, "300 K": 0.632, "400 K": 0.684, "500 K": 0.715, "600 K": 0.735}, "notes_on_the_results": {"cautions": ["In cell 5, some interpolated modes away from Γ are imaginary, and are left out."]}}, "minimum_thermal_conductivity": {"method": "Cahill and Pohl's formula, for comparison, with the speeds of sound from Voigt's averages of VASP's r²SCAN+rVV10 elastic constants. For those a learned potential proposed how the ions follow a strain.", "known_error": "For about 75 oxides and nitrides, the value at 300 K was a median 1.0 times the measured one, and 0.7 to 1.6 for eight in ten. Such cells' Young's moduli average about a fifth under the measured ones, so the speeds are probably a tenth low.", "longitudinal_and_transverse_speeds_km_per_s": [4.78, 2.54], "at_300_k_w_per_m_k": 0.85, "at_high_temperature_w_per_m_k": 0.93}, "thermodynamics": {"method": "Our harmonic sums over the same r²SCAN+rVV10 modes of our DFT code, at constant volume.", "known_error": "They weren't checked against measurements. They leave out anharmonicity, expansion, the glass transition and the configurational entropy.", "heat_capacity_j_per_g_k": {"100 K": 0.199, "150 K": 0.289, "200 K": 0.358, "250 K": 0.412, "300 K": 0.455, "400 K": 0.516, "500 K": 0.555, "600 K": 0.58}, "vibrational_entropy_at_300_k_j_per_k_and_mole_of_atoms": 19.1, "zero_point_energy_mev_per_atom": 80.8}, "vibrations": {"method": "Our sums over the same harmonic r²SCAN+rVV10 modes and Allen–Feldman diffusivities of our DFT code, with the cells pooled. A participation ratio is 1 where all atoms share a mode's energy equally.", "known_error": "They weren't checked against measurements. In four cells of various glasses, VASP's wavenumbers agreed within about 5 cm⁻¹ (root mean square). So small a cell describes the lowest band poorly, and overstates a localised mode's participation ratio.", "columns": ["per cent of the modes", "their mean diffusivity in mm²/s", "per cent of the conductivity at 300 K", "their mean participation ratio at Γ", "per cent of the infrared intensity at Γ, by the Born charges of every cell"], "by_wavenumber_per_cm": {"0 to 100": [10.0, 0.588, 26.8, 0.21, 1.2], "100 to 200": [17.9, 0.37, 29.2, 0.36, 7.1], "200 to 300": [15.2, 0.274, 17.1, 0.41, 10.7], "300 to 400": [11.9, 0.233, 10.2, 0.35, 7.9], "400 to 500": [11.1, 0.226, 7.9, 0.35, 11.8], "500 to 600": [8.7, 0.214, 5.1, 0.31, 7.5], "600 to 700": [3.4, 0.087, 0.6, 0.13, 3.4], "700 to 800": [2.2, 0.037, 0.1, 0.1, 2.5], "800 to 900": [5.9, 0.078, 0.6, 0.1, 14.8], "900 to 1000": [8.3, 0.178, 1.5, 0.17, 20.4], "1000 to 1100": [4.6, 0.229, 0.8, 0.13, 10.5], "1100 to 1200": [0.8, 0.112, 0.1, 0.04, 2.1]}}, "dielectric_response": {"method": "Perturbation theory in r²SCAN+rVV10 by our DFT code, on a shifted 2×2×2 mesh, with the ions' part from the harmonic modes at Γ. One soft mode can dominate that part in a cell, so these are medians over every cell.", "known_error": "These weren't themselves checked against measurements. In 356 oxide cells both constants were a median 2% above those of a method in VASP, whose static constant erred by about 25% against measured oxides. That one was 1.6 to 1.8 times too high for five of nine films with much La or Zr, and only 0.4 to 0.6 of the four highest measured constants, those of Nb₂O₅, SrTa₂O₆, LaLuO₃ and a bismuth borate.", "electronic_dielectric_constant": 3.27, "static_dielectric_constant": 13.7, "mean_born_charges_e": {"La": 4.07, "O": -2.07, "Si": 3.24, "Zr": 4.73}}, "run_times": ["r²SCAN+rVV10 relaxation, perturbation theory with a field and Allen–Feldman sums in our DFT code, 6 runs (101 atoms): 532 to 574 s each on 16 vCPUs (AMD EPYC)."]}